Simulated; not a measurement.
{"formula": "CuGa4AlTe8", "space_group": "P-42m", "property": "band gap under pressure", "method": {"name": "r²SCAN+rVV10, from cells of slightly less and more volume with the shape and atoms relaxed, at 0 K", "program": "dft", "known_error": "In our tests of r²SCAN on nine mostly stiff crystals without moments, the gap's dE/d ln V was on average 1.0 eV from the measured one and its dE/dP 7 meV per GPa, though a soft crystal's error per GPa can be many times that."}, "notes": ["The remaining notes are on the crystal's structure and ground state.", "The ground state's two gaps alone don't show whether spin–orbit coupling has inverted the bands.", "r²SCAN+rVV10 puts Cu's and Ag's filled d levels too high, so such a compound's gap is typically 0.6 to 1.1 eV too narrow, and can close.", "With spin–orbit coupling a gap in r²SCAN+rVV10 is usually too narrow, unless the bands are inverted, so it needn't be nearer the real one than the gap without."], "caution": "Some of these results are doubtful; see the notes after them.", "values": {"gap_slope_with_pressure_meV_per_GPa": null, "gap_slope_with_log_volume_eV": null, "least_direct_gap_slope_with_log_volume_eV": 2.87, "hydrostatic_bulk_modulus_GPa": 39.0}, "structure": {"cell": {"a": 5.908, "c": 11.949}, "sites": [["Cu", "1a", 0, 0, 0], ["Ga", "4m", 0, 0.5, 0.2434], ["Al", "1b", 0.5, 0.5, 0.5], ["Te", "4n", 0.2321, 0.2321, 0.3837], ["Te", "4n", 0.261, 0.261, 0.887]], "relaxed_in": "r²SCAN+rVV10", "starting_structure": "a calculated one, made by putting other elements into a structure from the Materials Project or the Crystallography Open Database and relaxing it with the learned potential PET-OMat"}, "ground_state": {"method": "r²SCAN+rVV10", "program": "dft", "energy_above_hull_meV_per_atom": 8, "band_gap_eV": 0.51, "band_gap_with_spin_orbit_eV": 0.33, "magnetic_order": "none"}, "notes_on_the_results": {"notes": ["With 2% less and more volume (steps of 0.02 in ln V), and the shape and atoms relaxed, the pressure changes by +0.82 and −0.74 GPa, which is a bulk modulus of 39.0 GPa. Each 1% of volume changes a by 0.32% and c by 0.37%.", "The r²SCAN+rVV10 gap changes by −58 meV when squeezed and by +47 meV when stretched. Those make no single slope, as the top of the valence bands moves to another k-point when stretched. The squeezed side alone gives a dE/d ln V of 2.92 eV and the stretched side 2.33, and neither counts as a result.", "The least direct gap changes by −58 meV when squeezed and by +56 meV when stretched, so its dE/d ln V is 2.87 eV and its dE/dP is −73.5 meV per GPa.", "Spin–orbit coupling may invert the bands, and these values, which leave it out, could then be far off."]}, "run_times": {"this_property": ["r²SCAN+rVV10 relaxation in a fixed cell, 5 runs (14 atoms, 100 k-points): from 18 s (1 step) to 42 s (4 steps) on 16 vCPUs, summing to 2.3 min.", "r²SCAN+rVV10 single point with band energies, 3 runs (14 atoms, 64 k-points, bands at 46 k-points): 16 to 25 s each on 16 vCPUs (AMD EPYC), summing to 59 s.", "Together these used 53 vCPU-minutes."]}}